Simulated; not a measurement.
{"material": "amorphous SiO₂/largely crystalline HfO₂ with an oxide layer of 75% P and 25% In", "family": "dipole layers between amorphous silica and largely crystalline hafnia", "design": {"dopant": "P", "codopant": "In", "share": 25}, "added_cations_1e14_per_cm2": {"In": 1.81, "P": 5.44}, "method": "Learned potentials made this structure. NEP89 quenched the two films, and PET-MAD relaxed them, and then, with every mass set to 25 u, melted the middle of the stack at 5000 K, held it at 3200 K for 4.5 ps, cooled it to 1400 K in 9 ps and then to 100 K, and relaxed it. r²SCAN at 500 eV (PAW, Γ point, dipole correction) then relaxed it for up to 12 steps, towards 0.12 eV/Å. Atoms tagged 0 stayed where the potentials put them, and those tagged 2 moved as one body. The undoped stacks' and crystalline oxides' values were calculated beforehand in the DFT code, with the same PAW files. A threshold shift is the vacuum step of a blank, which is the same stack with a layer of HfO₂, less this stack's. In trials with P alone, no chain of bonds joined the silica to the hafnia in 3 of 16 cells. The shift of such a cell is that of two separate faces with the oxide between them, and not of a bonded gate stack.", "check_against_measurements": "This method missed its check: for six elements, differences between mean shifts were 0.32 V off, where 0.25 was allowed and predicting no change gives 0.44. That supports a large change's direction, and not its size. The other quantities are unchecked. No measured shift was compared for In. No measured shift was compared for P.", "limits": "There is no silicon channel, gate metal or fixed charge, and the layer was put at the interface by hand. The potentials have no explicit long-range electrostatics. PET-MAD's energies favour large dipoles more than r²SCAN's do, so it probably exaggerates differences between layers. The slab's free faces can set its gap. The melt's height is fixed by an assumed volume for each oxide, which the added thickness mostly repeats.", "note": "This is one small glass. Its step scatters from glass to glass by 0.6 to 1.2 V, depending on the layer, so only the mean of many is a prediction. A state's shares are as the DFT code divides it among the atoms, and another division would give other shares.", "zero_of_the_shifts": "The blank only adds HfO₂ to HfO₂, which should shift nothing, yet its vacuum step lies 0.26 ± 0.05 V from that of the stack with no layer, for an unknown cause. So the zero of these shifts is unsure by about that much, and those from the blank were mostly more negative than the measured ones.", "threshold_shift_of_all_cells_V": {"mean": -0.354, "standard_error": 0.098, "cells": 124, "mean_from_the_stack_with_no_layer": -0.081}, "r2SCAN": {"vacuum_step_hafnia_less_silica_eV": -1.183, "slab_gap_eV": 3.239, "highest_filled_state_shares": {"O": 0.96, "Si": 0.0, "Hf": 0.04, "P": 0.0, "In": 0.0}, "lowest_empty_state_shares": {"O": 0.5, "Si": 0.0, "Hf": 0.05, "P": 0.04, "In": 0.4}, "threshold_shift_V": 0.167, "largest_force_left_eV_per_angstrom": 0.116, "dopants": {"In": {"effective_coordination_number": 4.52, "oxygen_bond_angstrom": 2.149, "share_of_its_oxygens_on_Si": 0.09, "share_of_its_oxygens_on_Hf": 0.55}, "P": {"effective_coordination_number": 3.91, "oxygen_bond_angstrom": 1.541, "share_of_its_oxygens_on_Si": 0.0, "share_of_its_oxygens_on_Hf": 0.74}}, "Si_O_Si_bridges": 48, "oxygens_on_one_Si": 0, "O_O_bonds": 0}, "structure_from_the_learned_potentials": {"cell_angstrom": [10.5, 10.5, 30.0], "elements": "O Si O O O Si Si Si Si O O Si O O O O Si O O O O O O Si O Si O O O O O Si O O O O Si O O Si O O Si O Si Si O O O Si Si Si Si O Si Si O Si O O O Si Si O O O O O O O O O O Hf O O O Hf Hf Hf O O O Hf O O O O Hf Hf Hf Hf O Hf Hf O O O O O Hf Hf O O O Hf Hf Hf O O O O O O O Hf O O O O O O O Hf O O Hf Hf Hf O O Hf O O O O Hf O O O O O O Hf O P O O O O O In In O P O O O O P P O P O P O O O O O", "tags": "10011101111111000001100011010111011110101011100001010001110100000111000122221112212121111111212211222121222122221112111221121212211122112211221211111111111111111111111111", "positions_angstrom": [[4.829, 10.383, 11.728], [4.524, 10.298, 5.78], [1.972, 4.996, 6.326], [3.206, 10.48, 9.715], [2.136, 4.969, 10.697], [3.967, 2.83, 12.077], [3.104, 3.962, 6.896], [10.091, 6.54, 12.158], [5.782, 9.214, 11.12], [0.915, 8.655, 10.134], [8.609, 6.227, 12.734], [0.721, 9.153, 11.677], [2.937, 1.658, 11.727], [7.151, 2.852, 10.26], [4.598, 0.019, 7.418], [3.506, 0.895, 5.116], [0.924, 6.164, 6.791], [7.426, 4.479, 6.173], [9.435, 8.549, 8.49], [0.658, 5.403, 12.731], [7.373, 9.341, 11.302], [1.912, 10.171, 6.721], [0.801, 6.593, 8.36], [9.848, 1.529, 6.124], [0.315, 7.907, 12.622], [7.399, 5.313, 12.171], [3.828, 8.836, 5.555], [7.872, 1.218, 12.089], [4.62, 3.964, 6.229], [2.957, 3.845, 13.022], [4.462, 6.109, 10.318], [10.483, 7.59, 9.34], [3.237, 8.404, 8.074], [5.491, 2.408, 12.451], [5.868, 5.613, 12.651], [3.274, 6.353, 12.64], [3.273, 0.149, 11.328], [7.57, 10.186, 7.373], [7.726, 3.792, 12.616], [2.565, 8.672, 6.6], [9.99, 10.198, 11.785], [9.697, 3.078, 6.53], [7.015, 2.551, 11.86], [5.289, 7.963, 11.973], [4.724, 6.492, 11.89], [2.15, 1.126, 5.999], [9.974, 0.565, 7.437], [9.91, 5.659, 6.407], [6.497, 2.114, 6.76], [3.559, 4.817, 9.904], [7.138, 0.727, 6.189], [8.504, 0.009, 11.236], [8.919, 4.444, 6.878], [8.658, 4.427, 8.497], [4.135, 9.626, 8.702], [7.329, 4.238, 9.428], [5.418, 9.087, 9.535], [2.196, 5.173, 12.307], [6.092, 4.233, 8.375], [2.164, 9.745, 12.086], [2.488, 2.455, 6.895], [8.942, 10.105, 8.255], [6.124, 3.7, 6.832], [1.508, 7.546, 6.117], [8.492, 1.073, 5.344], [7.336, 5.415, 10.536], [8.692, 0.34, 9.666], [9.893, 6.64, 10.531], [3.309, 4.565, 8.361], [6.03, 0.002, 5.244], [0.724, 1.404, 5.267], [4.27, 3.59, 10.671], [3.686, 2.691, 23.066], [5.436, 3.808, 23.347], [0.19, 5.218, 22.865], [5.43, 5.179, 24.816], [2.029, 3.666, 21.269], [7.405, 1.828, 20.925], [7.255, 5.115, 20.65], [7.189, 1.225, 24.456], [7.187, 10.468, 22.875], [9.321, 1.207, 21.038], [1.935, 10.429, 24.828], [5.178, 1.282, 15.483], [7.184, 7.942, 23.058], [5.246, 9.294, 21.222], [2.092, 9.232, 21.15], [0.764, 8.617, 19.03], [2.455, 7.794, 19.726], [3.882, 0.334, 20.757], [9.209, 4.082, 17.886], [0.258, 2.733, 20.78], [3.675, 5.219, 22.865], [8.021, 0.908, 17.979], [8.94, 3.807, 23.35], [8.933, 5.182, 24.817], [5.374, 1.502, 21.138], [5.489, 4.234, 21.079], [8.942, 10.429, 24.827], [5.437, 10.43, 24.83], [5.434, 9.06, 23.357], [3.493, 4.935, 20.743], [3.683, 10.467, 22.873], [5.65, 4.684, 16.976], [0.189, 2.692, 23.068], [3.68, 6.47, 24.451], [1.937, 3.809, 23.354], [0.099, 10.066, 20.523], [0.188, 10.469, 22.869], [0.183, 7.943, 23.06], [5.44, 2.372, 24.876], [1.929, 7.622, 24.88], [8.699, 3.706, 21.287], [6.704, 0.225, 14.675], [6.807, 6.942, 20.618], [3.688, 1.222, 24.456], [7.936, 4.19, 16.167], [8.099, 5.288, 18.879], [3.421, 4.019, 18.707], [1.939, 2.372, 24.884], [5.434, 7.619, 24.878], [2.172, 6.378, 20.963], [7.121, 0.274, 19.624], [7.182, 6.472, 24.446], [1.401, 1.121, 20.493], [7.179, 5.218, 22.861], [4.045, 5.767, 17.528], [8.935, 9.06, 23.353], [0.189, 1.221, 24.457], [2.021, 6.435, 18.035], [4.196, 6.39, 19.376], [7.005, 8.831, 20.418], [7.191, 2.693, 23.063], [8.93, 7.622, 24.877], [3.859, 9.279, 18.936], [7.974, 2.609, 19.066], [1.932, 9.06, 23.354], [3.682, 7.943, 23.066], [2.432, 5.354, 15.98], [0.126, 3.705, 19.156], [1.933, 5.18, 24.827], [8.938, 2.372, 24.883], [8.898, 9.021, 21.176], [0.182, 6.474, 24.45], [6.266, 8.665, 18.438], [10.208, 1.46, 15.574], [9.656, 10.465, 18.661], [8.342, 9.925, 16.423], [3.542, 1.532, 19.042], [4.432, 7.726, 17.018], [0.439, 2.544, 14.809], [0.011, 9.201, 17.17], [2.399, 2.986, 15.255], [4.089, 2.564, 16.807], [8.114, 10.143, 14.867], [1.802, 2.572, 17.366], [0.857, 7.53, 16.125], [6.613, 2.178, 16.902], [9.486, 2.042, 16.823], [1.248, 6.166, 16.7], [4.917, 8.979, 17.798], [3.602, 1.566, 14.418], [3.16, 2.598, 18.049], [8.499, 9.001, 14.054], [6.541, 3.639, 16.23], [0.038, 5.276, 16.828], [5.85, 3.234, 14.934], [0.595, 0.266, 15.936], [9.071, 0.95, 14.604], [4.984, 10.192, 16.868]]}, "structure_after_r2SCAN": {"cell_angstrom": [10.5, 10.5, 30.0], "elements": "O Si O O O Si Si Si Si O O Si O O O O Si O O O O O O Si O Si O O O O O Si O O O O Si O O Si O O Si O Si Si O O O Si Si Si Si O Si Si O Si O O O Si Si O O O O O O O O O O Hf O O O Hf Hf Hf O O O Hf O O O O Hf Hf Hf Hf O Hf Hf O O O O O Hf Hf O O O Hf Hf Hf O O O O O O O Hf O O O O O O O Hf O O Hf Hf Hf O O Hf O O O O Hf O O O O O O Hf O P O O O O O In In O P O O O O P P O P O P O O O O O", "tags": "10011101111111000001100011010111011110101011100001010001110100000111000122221112212121111111212211222121222122221112111221121212211122112211221211111111111111111111111111", "positions_angstrom": [[4.87, 10.427, 11.713], [4.524, 10.298, 5.78], [1.972, 4.996, 6.326], [3.228, 10.513, 9.713], [2.159, 4.984, 10.692], [4.009, 2.874, 12.099], [3.104, 3.962, 6.896], [10.11, 6.573, 12.156], [5.805, 9.243, 11.11], [0.942, 8.657, 10.121], [8.618, 6.288, 12.724], [0.752, 9.18, 11.657], [2.991, 1.68, 11.788], [7.155, 2.876, 10.265], [4.598, 0.019, 7.418], [3.506, 0.895, 5.116], [0.924, 6.164, 6.791], [7.426, 4.479, 6.173], [9.435, 8.549, 8.49], [0.68, 5.44, 12.722], [7.393, 9.372, 11.327], [1.912, 10.171, 6.721], [0.801, 6.593, 8.36], [9.848, 1.529, 6.124], [0.333, 7.943, 12.607], [7.42, 5.357, 12.153], [3.828, 8.836, 5.555], [7.927, 1.264, 12.086], [4.62, 3.964, 6.229], [3.011, 3.912, 13.018], [4.479, 6.116, 10.304], [10.493, 7.6, 9.337], [3.237, 8.404, 8.074], [5.539, 2.47, 12.487], [5.888, 5.654, 12.629], [3.284, 6.404, 12.615], [3.308, 0.184, 11.327], [7.57, 10.186, 7.373], [7.775, 3.843, 12.595], [2.565, 8.672, 6.6], [10.034, 10.238, 11.739], [9.697, 3.078, 6.53], [7.057, 2.591, 11.867], [5.291, 7.998, 11.956], [4.736, 6.524, 11.87], [2.15, 1.126, 5.999], [9.974, 0.565, 7.437], [9.91, 5.659, 6.407], [6.497, 2.114, 6.76], [3.578, 4.821, 9.9], [7.138, 0.727, 6.189], [8.531, 0.036, 11.238], [8.919, 4.444, 6.878], [8.658, 4.427, 8.497], [4.135, 9.626, 8.702], [7.33, 4.254, 9.424], [5.427, 9.097, 9.53], [2.217, 5.211, 12.296], [6.092, 4.233, 8.375], [2.199, 9.766, 12.065], [2.488, 2.455, 6.895], [8.942, 10.105, 8.255], [6.124, 3.7, 6.832], [1.508, 7.546, 6.117], [8.492, 1.073, 5.344], [7.346, 5.444, 10.519], [8.678, 0.344, 9.659], [9.911, 6.655, 10.532], [3.309, 4.565, 8.361], [6.03, 0.002, 5.244], [0.724, 1.404, 5.267], [4.288, 3.589, 10.663], [3.979, 2.965, 23.126], [5.729, 4.082, 23.407], [0.482, 5.492, 22.925], [5.722, 5.452, 24.876], [2.313, 3.931, 21.322], [7.66, 2.117, 20.998], [7.541, 5.39, 20.71], [7.482, 1.498, 24.516], [7.479, 10.742, 22.934], [9.585, 1.478, 21.065], [2.228, 10.702, 24.888], [5.376, 1.508, 15.512], [7.476, 8.216, 23.117], [5.546, 9.55, 21.282], [2.382, 9.487, 21.204], [1.044, 8.888, 19.075], [2.725, 8.05, 19.771], [4.175, 0.572, 20.823], [9.446, 4.356, 17.941], [0.531, 3.001, 20.843], [3.967, 5.492, 22.925], [8.229, 1.154, 18.06], [9.232, 4.08, 23.41], [9.226, 5.455, 24.877], [5.636, 1.755, 21.236], [5.793, 4.475, 21.132], [9.234, 10.703, 24.886], [5.729, 10.703, 24.89], [5.726, 9.333, 23.417], [3.776, 5.192, 20.796], [3.976, 10.741, 22.933], [5.892, 4.888, 17.044], [0.481, 2.965, 23.128], [3.972, 6.744, 24.51], [2.229, 4.083, 23.413], [0.365, 10.333, 20.56], [0.481, 10.743, 22.929], [0.475, 8.217, 23.12], [5.733, 2.645, 24.936], [2.221, 7.896, 24.94], [8.994, 3.981, 21.346], [6.879, 0.463, 14.663], [7.03, 7.2, 20.688], [3.98, 1.496, 24.516], [8.161, 4.41, 16.213], [8.422, 5.606, 18.958], [3.675, 4.258, 18.762], [2.232, 2.645, 24.944], [5.727, 7.893, 24.938], [2.464, 6.636, 21.017], [7.386, 0.543, 19.738], [7.474, 6.746, 24.506], [1.653, 1.385, 20.534], [7.472, 5.491, 22.921], [4.308, 6.014, 17.565], [9.227, 9.333, 23.413], [0.481, 1.494, 24.517], [2.294, 6.693, 18.079], [4.465, 6.621, 19.41], [7.298, 9.083, 20.481], [7.483, 2.966, 23.123], [9.222, 7.895, 24.937], [4.15, 9.501, 18.981], [8.165, 2.893, 19.11], [2.225, 9.333, 23.414], [3.974, 8.216, 23.126], [2.665, 5.586, 16.022], [0.357, 3.906, 19.186], [2.226, 5.453, 24.887], [9.23, 2.646, 24.943], [9.19, 9.27, 21.24], [0.475, 6.747, 24.51], [6.57, 8.955, 18.49], [10.378, 1.742, 15.64], [9.875, 10.676, 18.707], [8.501, 10.228, 16.465], [3.835, 1.774, 19.121], [4.751, 7.956, 17.07], [0.614, 2.844, 14.908], [0.264, 9.457, 17.209], [2.585, 3.211, 15.362], [4.34, 2.788, 16.877], [8.301, 10.438, 14.911], [2.057, 2.766, 17.468], [1.123, 7.782, 16.17], [6.847, 2.39, 16.927], [9.701, 2.292, 16.924], [1.508, 6.42, 16.752], [5.21, 9.219, 17.845], [3.742, 1.754, 14.526], [3.428, 2.827, 18.125], [8.748, 9.31, 14.107], [6.769, 3.852, 16.272], [0.292, 5.542, 16.903], [6.063, 3.467, 14.976], [0.762, 0.533, 15.95], [9.213, 1.286, 14.675], [5.25, 10.434, 16.918]]}, "run_times": ["melt and quench of 2 cells with the learned potential PET-MAD, 64 runs (170 atoms): 2,141 to 4,055 s each on 4 vCPUs (AMD EPYC, Intel Xeon).", "r²SCAN relaxation, 128 runs (170 atoms): 120 to 1,456 s each on 16 vCPUs (AMD EPYC, Intel Xeon).", "HSE06 single point, 4 runs (170 atoms): 403 to 1,291 s each on 16 vCPUs (AMD EPYC, Intel Xeon)."]}